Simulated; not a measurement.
{"formula": "CrZnAl2", "space_group": "I4/mmm", "property": "optical response and colour of a metal", "method": {"name": "r²SCAN", "program": "dft", "known_error": "In our tests on 21 metals, its reflectance near 633 nm missed the measured one by 4 percentage points in the median, but by 19 to 28 in copper, TiN and AuAl₂, and in an earlier test by 38 in VN."}, "notes": ["The spectrum is that of independent particles, without local fields or spin–orbit coupling. The free electrons' damping isn't calculated, but taken as 0.1 eV. The transitions between bands are smeared by 0.1 eV, and their lifetimes, which would smooth peaks and dips, are left out.", "A reflectance is a flat surface's at normal incidence, and the colour is that of its mirror reflection in daylight. They and ε are means over polarisations. The film is free-standing and has that mean ε, and the sunlight is AM1.5G. The sphere is far smaller than the wavelength, and a value for a range is a mean over photon energy.", "These are the figures of the magnetic order that is given, and can change much with that order. The plasma energy and colour can be far off if the moments are false. Its magnetic order, with its orbitals, has less symmetry than the structure, and so adds to any difference between polarisations. Domains, or warmth, would average that part out.", "The lowest plasmon is taken as the first energy at which ε₁ rises through zero with an ε₂ under 2, or under 5 if that zero is sharp. The strongest peak of energy loss can lie far higher. Over 8 eV ε₁ often grazes zero, so the plasmon can be many eV wide, and another zero could have counted. Its energy hasn't been tested against measurement.", "The remaining notes are on the crystal's structure and ground state.", "r²SCAN puts the magnetic metals Cr, Fe and Co too low in energy beside many of their compounds, so one that has been made can seem unstable, most of all where that element is among its competing phases.", "r²SCAN can give a metal moments that are too large, or that the real one lacks, and can choose the wrong order."], "caution": "The crystal's structure or ground state is in some doubt; see the notes after the results.", "structure": {"cell": {"a": 3.817, "c": 8.021}, "sites": [["Cr", "2a", 0, 0, 0], ["Zn", "2b", 0, 0, 0.5], ["Al", "4d", 0, 0.5, 0.25]], "relaxed_in": "r²SCAN", "starting_structure": "a calculated one from the Alexandria database"}, "values": {"unscreened_plasma_energy_of_free_electrons_eV": 3.77, "polarisation_of_plasmon_and_onset": "across c", "lowest_plasmon_eV": 15.86, "interband_onset_eV": null, "reflectance_percent": {"450 nm": 61, "550 nm": 56, "633 nm": 54, "650 nm": 53}, "permittivity_at_633_nm": {"ε1": 13, "ε2": 27}, "interband_ε2": {"0.5 eV": 46, "0.75 eV": 41, "1 eV": 26, "1.25 eV": 20, "1.5 eV": 22, "2 eV": 27, "3 eV": 22, "5 eV": 12}, "colour_CIELAB": {"L*": 80, "a*": -1, "b*": -4, "C*": 5}, "sunlight_absorbed_by_an_opaque_piece_percent": 44, "daylight_through_a_10_nm_film_percent": 14, "width_of_hyperbolic_range_eV": null, "absorption_of_a_small_sphere_in_water_um2_per_um3": {"400 to 700 nm": 8.9, "700 to 1350 nm": 4.7}, "mean_interband_ε2_from_800_to_2500_nm": 30}, "ground_state": {"method": "r²SCAN", "program": "dft", "energy_above_hull_meV_per_atom": 64, "magnetic_order": "antiferromagnetic"}, "notes_on_the_results": {"notes": ["The free electrons' plasma energy is 3.77 eV (3.9 across c and 3.6 along c). The plasmon is given for light polarised across c, where the crystal conducts best. That polarisation's ε₁ first rises through zero at 1.12 eV, but with an ε₂ of 22 that is too damped to count as a plasmon. The lowest zero that is sharp, or has little loss, is the plasmon at 15.86 eV.", "Up to 8 eV, the mean ε₂ of the transitions between bands has a local peak of 34 at 2.5 eV. For light polarised across c, the ε₂ of the transitions between bands is already over 1 at 0.3 eV, the lowest energy that is looked at, so no onset is given. A clear window, in which it stays under 1 just above the plasmon, is looked for only where the plasmon lies under 5 eV.", "At 633 nm, depending on the polarisation, the reflectance runs from 52 to 57%, a contrast of 5 points.", "The absorption of a small sphere of it in water has no strong, clear peak between 0.5 and 5 eV, but rises to 44 μm² per μm³ by 5 eV. The sphere's plasmon needs ε₁ near −3.5 and a small ε₂.", "From 0.41 eV to 1.26 eV, ε₁ is negative for one polarisation and positive for another, and that is the widest of several such stretches. But to count as hyperbolic it has to be larger in size than ε₂ in both, and no such range is 0.05 eV wide. Within that stretch it comes nearest at 0.64 eV, where ε is −7.0 + 53i across c and −2.4 + 39i along c.", "The order of its spins splits polarisations that the structure makes alike, so its contrast between polarisations and any hyperbolic range may owe something to that order, and aren't given as values.", "The remaining notes are on the crystal's structure and ground state.", "In its magnetic order, a distortion strains the crystal by up to 1.4% and shifts atoms by up to 0.03 Å, which is averaged out in the structure that is given."]}, "run_times": {"this_property": ["r²SCAN single point with independent-particle optics (8 atoms, 810 k-points, 80 bands, k·p interpolation between the k-points, spin-polarised): 88 s on 16 vCPUs (Intel Xeon)."]}}